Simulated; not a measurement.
{"formula": "La2CuAu3Si4", "space_group": "P-4m2", "property": "relaxed structure and formation energy", "method": {"name": "r²SCAN", "program": "our DFT code", "known_error": "On alloys and other crystals with few anions or none in our tests, it missed measured formation enthalpies by 0.05 eV per atom and volumes by 1.5% on average. Its competing phases and elements may have used any of our builds. Put on one zero, their energies agreed within 0.13 meV per atom in nine of ten, but about one magnetic run in fifty ended in another state."}, "notes": ["A learned potential took the relaxation's first steps, and DFT finished it. No distortion of lower symmetry was looked for, except any that an order of spins or orbitals brings, so the crystal may be unstable against one.", "The values with spin–orbit coupling rest on a further run, with no atom moved. All the others leave it out. In our tests on six compounds, our DFT code and VASP differed by 0.01 eV per atom on average in the coupling's effect on the formation energy.", "The hull is built from a list of measured and predicted phases of these elements, in the same method. Most of those were relaxed by a learned potential and then loosely by DFT, which in a few left the potential's cell as it was.", "In our tests the cohesive energies of 22 transition metals missed by 0.4 eV per atom on average, and a compound carries its elements' errors in proportion.", "The states at the Fermi level are averaged over about 0.1 eV.", "A label such as Au1 counts that element's sites, in the structure's order.", "The formation energy is relative to double hcp La, fcc Cu, fcc Au and diamond Si.", "Our list of phases has no other structure of this formula, so none was compared."], "structure": {"cell": {"a": 4.339, "c": 10.174}, "sites": [["La", "2g", 0, 0.5, 0.246], ["Cu", "1a", 0, 0, 0], ["Au", "1b", 0.5, 0.5, 0], ["Au", "2g", 0, 0.5, 0.6266], ["Si", "1c", 0.5, 0.5, 0.5], ["Si", "1d", 0, 0, 0.5], ["Si", "2g", 0, 0.5, 0.8733]], "relaxed_in": "r²SCAN", "before_relaxation": {"source": "a calculated one from the Alexandria database", "space_group": "P-4m2", "cell": {"a": 4.351, "c": 10.277}, "sites": [["La", "2g", 0, 0.5, 0.2463], ["Cu", "1a", 0, 0, 0], ["Au", "1b", 0.5, 0.5, 0], ["Au", "2g", 0, 0.5, 0.6278], ["Si", "1c", 0.5, 0.5, 0.5], ["Si", "1d", 0, 0, 0.5], ["Si", "2g", 0, 0.5, 0.8723]]}}, "values": {"formation_energy_eV_per_atom": -0.633, "energy_above_hull_meV_per_atom": 43, "cohesive_energy_eV_per_atom": 4.7, "band_gap_eV": 0.0, "states_at_fermi_level_per_eV_per_atom": 0.35, "unenhanced_sommerfeld_coefficient_mJ_per_K2_per_mol_of_atoms": 0.83, "density_g_per_cm3": 9.06, "volume_Å3_per_atom": 19.15, "magnetic_order": "none", "formation_energy_with_spin_orbit_eV_per_atom": -0.664, "band_gap_with_spin_orbit_eV": 0.0, "states_at_fermi_level_with_spin_orbit_per_eV_per_atom": 0.35, "dimensions_of_bonding": 3, "is_polar": false, "nearest_neighbours_Å": {"Au–Si": 2.51, "Cu–Si": 2.52, "La–Si": 3.3}, "neighbours": {"La": "8 Si (4 at 3.30 and 4 at 3.37 Å), 2 Cu at 3.31 Å and 6 Au (2 at 3.31 and 4 at 3.33 Å) [1 more Si at 3.79 Å]", "Cu": "4 Si at 2.52 Å, 4 Au at 3.07 Å and 4 La at 3.31 Å", "Au1": "4 Si at 2.52 Å, 4 Cu at 3.07 Å and 4 La at 3.31 Å", "Au2": "5 Si (1 at 2.51 and 4 at 2.52 Å) and 4 La at 3.33 Å", "Si1 and Si2": "4 Au at 2.52 Å, 4 Si at 3.07 Å and 4 La at 3.37 Å", "Si3": "3 Au (1 at 2.51 and 2 at 2.52 Å), 2 Cu at 2.52 Å and 4 La at 3.30 Å [1 more La at 3.79 Å]"}, "lowest_mixture_of_other_formulas": [{"formula": "LaAu2Si2", "space_group": "I4/mmm", "share_of_atoms": 0.5, "formation_energy_eV_per_atom": -0.693, "structure_is_from": "the Materials Project"}, {"formula": "LaCuAuSi2", "space_group": "I-4m2", "share_of_atoms": 0.5, "formation_energy_eV_per_atom": -0.66, "structure_is_from": "OQMD"}], "energy_above_that_mixture_meV_per_atom": 43}, "notes_on_the_results": {"notes": ["No lower state came from starting with parallel or opposed spins."]}, "run_times": {"relaxation_and_ground_state": ["The learned potential PET-MAD, first guess at the structure, which DFT may not use (10 atoms): 11 s on 4 vCPUs (Intel Xeon).", "Our DFT code, r²SCAN single point, 8 runs (10 atoms): from 10 s to 30 s (both of those: 192 k-points, spin-polarised, light settings) on 4 vCPUs (AMD EPYC), summing to 2.1 min.", "Our DFT code, r²SCAN single point, 4 runs (20 atoms, spin-polarised, light settings): from 14 s (98 k-points) to 28 s (96 k-points) on 16 vCPUs (AMD EPYC), summing to 81 s.", "Our DFT code, r²SCAN relaxation (10 atoms, 196 k-points, 5 steps): 23 s on 4 vCPUs (AMD EPYC).", "Our DFT code, r²SCAN relaxation (10 atoms, 486 k-points, 4 steps): 14 s on 16 vCPUs (AMD EPYC).", "Our DFT code, r²SCAN single point with band energies (10 atoms, 256 k-points, bands at 126 k-points): 9 s on 16 vCPUs (AMD EPYC).", "Our DFT code, r²SCAN single point with density of states (10 atoms, 147 k-points, 1,176-point k-mesh for the density of states): 12 s on 16 vCPUs (AMD EPYC).", "Our DFT code, r²SCAN+SOC single point with density of states (10 atoms, 147 k-points, 1,176-point k-mesh for the density of states): 31 s on 16 vCPUs (AMD EPYC).", "Together these used 50 vCPU-minutes."]}}